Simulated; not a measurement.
{"formula": "CdSnAsP", "space_group": "I2_12_12_1", "property": "point defect", "of": {"defect": "Pm on Cd's site"}, "method": {"name": "HSE06 supercell at one k-point, with the atoms held where r²SCAN+rVV10 left them after a search in PBEsol, and corrected for its size, with the 4f electrons of Pm held in the core, as many as Pm³⁺ has", "program": "VASP 6.6.1, with our DFT code for the band gap and the permittivities, and pydefect 0.10.1 for the correction", "known_error": "This sort of defect wasn't checked systematically, but donors' levels deeper than 0.1 eV were 0.3 eV from measured ones on average, and anion vacancies' 0.5 eV; any level at which the 4f shell of Pm gains or loses an electron is missing, and so is any charge that needs one."}, "notes": ["Only the nearest neighbours are listed, so longer bonds may be left out.", "A shallow level's depth isn't the hybrid's own, since the model takes its mass and permittivity from the study in r²SCAN."], "caution": "Some of these results are doubtful; see the notes after them.", "values": {"host_band_gap_eV": 0.75, "stable_charges": [1, 0], "transition_levels": [{"charges": "+1/0", "above_valence_band_eV": 0.75, "below_conduction_band_eV": 0.0, "kind": "shallow donor"}]}, "structure": {"cell": {"a": 5.967, "b": 6.04, "c": 11.78}, "sites": [["Cd", "4c", 0, 0.25, 0.1157], ["Sn", "4c", 0, 0.25, 0.6237], ["As", "4a", 0.2479, 0, 0.25], ["P", "4b", 0.25, 0.5122, 0]], "relaxed_in": "r²SCAN+rVV10", "starting_structure": "a calculated one, made by putting other elements into a structure from the Materials Project or the Crystallography Open Database and relaxing it with the learned potential PET-OMat"}, "ground_state": {"method": "r²SCAN+rVV10", "program": "our DFT code", "energy_above_hull_meV_per_atom": 4, "magnetic_order": "none"}, "notes_on_the_results": {"notes": ["Charges from +1 to −1 were calculated, in a supercell of 48 atoms whose images lie 11.2 Å apart. There, at one mean-value k-point, away from Γ, VASP relaxed ten defect structures with PBEsol, and then, with r²SCAN+rVV10, the best at each charge that the defect held. A relaxation stops, often at its first step in the second functional, once it is predicted to gain under 4 meV more in the first or 8 meV in the second, and that gain is counted. One that runs out of steps may have up to 50 meV left. The size correction (after Kumagai and Oba) uses a static permittivity of 13.5 to 14.3 by axis, from our DFT code's perturbation theory with r²SCAN. That functional gives this crystal a direct gap of only 0.42 eV, so the permittivity is a rough one, from a coarse k-mesh that avoids the points of high symmetry.", "VASP then ran HSE06 on two of the defect's structures and on the perfect cell, with the atoms held. Those are the states that were stable in r²SCAN or might become so, and the hybrid hasn't tested any other charge. The valence-band top is the perfect cell's highest level, moved by r²SCAN's step from its k-point to the true top, and the gap of 0.7 eV is HSE06's by our DFT code. These values leave out spin–orbit coupling, which narrows the ground state's gap by 0.04 eV.", "As the Fermi level rises through the gap, the defect's charge goes from +1 to 0. (+1/0) is shallow: no deeper state of its electron was found, and a hydrogen-like model with a calculated band mass of 0.068 free-electron masses binds it by under 0.01 eV. No negative state was found to be stable in the gap.", "Counting from the valence-band top, the study from r²SCAN+rVV10's energies, in the same gap, has (+1/0) shallow, under 0.01 eV from the conduction-band bottom by a hydrogen-like model.", "At a charge of +1, it has 2 P at 2.75 Å and 2 As at 2.82 Å, where Cd had 2 P at 2.57 Å and 2 As at 2.64 Å.", "The 4f electrons of Pm are held in the core, so any band edge, level or trapping that they would bring is left out. At a charge of −1 the extra electrons spread widely from each of the search's usual starting structures that settled in PBEsol, whose conduction band lies too low. So four distorted starting structures were relaxed again at a k-point where that band lies 0.23 eV higher. The lowest structure that kept those electrons localised was relaxed in r²SCAN+rVV10 at the usual k-point, and kept them there too.", "Another form of this crystal is 2 meV per atom lower, so this one may be unstable to a distortion that this supercell can't hold.", "The remaining notes are on the crystal's structure and ground state.", "In r²SCAN+rVV10, a gap as narrow as this crystal's is often half the real one, or less."]}, "run_times": {"this_property": ["Our DFT code, r²SCAN single point, 2 runs (8 atoms): 11 s (48 k-points) and 15 s (200 k-points) on 4 vCPUs (AMD EPYC).", "Our DFT code, r²SCAN single point with band energies (8 atoms, 135 k-points, bands at 115 k-points): 12 s on 16 vCPUs (AMD EPYC).", "Our DFT code, r²SCAN single point with band energies, 2 runs (8 atoms, bands at 4 k-points): 9 s (5×5×5 k-mesh) and 16 s (135 k-points) on 4 vCPUs (AMD EPYC).", "Our DFT code, HSE06 single point (8 atoms, 75 k-points): 52 s on 16 vCPUs (AMD EPYC).", "Our DFT code, r²SCAN DFPT permittivity and Born charges with their ground state (8 atoms, 48 k-points): 4.8 min on 4 vCPUs (AMD EPYC).", "Our DFT code, r²SCAN DFPT Γ-point phonons with their ground state (8 atoms, 48 k-points): 12 min on 16 vCPUs (AMD EPYC).", "pydefect, finite-size charge corrections, 12 runs: 2 s each on 4 vCPUs (AMD EPYC), summing to 24 s.", "Its runs, timed or not, include those on the perfect crystal, and the semilocal search for the defect's structures."]}}